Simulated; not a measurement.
{"formula": "Sr3UO6", "space_group": "P2_1/c", "property": "effective masses", "method": {"name": "r²SCAN without spin–orbit coupling or phonons, as the bare bands' conductivity masses, averaged over each edge's carriers at 300 K", "program": "The DFT code and BoltzTraP2 26.3.1"}, "notes": ["A carrier's mass is the harmonic mean over directions.", "The distance to the next band is the least at one k-point, among the states within 0.1 eV of the edge.", "A density-of-states mass gives the effective density of states at 300 K, and can lie under the conductivity mass where a band isn't parabolic.", "Values are capped at 50 mₑ. A heavier mass is only rough, and the interpolation's noise can make it far too light.", "In reality an actinide's 5f bands are much changed by spin–orbit coupling and by correlation, which are left out, so the figures for any edge that is made of them are only a rough guide.", "Coordinates of k are in the reciprocal axes of the conventional cell.", "The remaining notes are on the crystal's structure and ground state.", "A real form can lie above another if it is made at high pressure or temperature. DFT can also misrank two forms, as r²SCAN puts rutile above anatase, and hcp Co above bcc.", "Where empty 5f levels set the gap, that in r²SCAN can be far narrower than a hybrid functional's, and we haven't tested it against measurement.", "With spin–orbit coupling a gap in r²SCAN is usually too narrow, so it needn't be nearer the real one than the gap without."], "caution": "Some of these results are doubtful; see the notes after them.", "structure": {"cell": {"a": 6.007, "b": 6.238, "c": 10.477, "beta": 124.59}, "sites": [["Sr", "2a", 0, 0, 0], ["Sr", "4e", 0.2288, 0.0508, 0.744], ["U", "2d", 0.5, 0, 0.5], ["O", "4e", 0.1671, 0.1768, 0.4487], ["O", "4e", 0.2505, 0.7264, 0.4243], ["O", "4e", 0.3935, 0.061, 0.2749]], "relaxed_in": "r²SCAN", "starting_structure": "a measured one from the Crystallography Open Database"}, "values": {"electron_mass_mₑ": "over 50", "electron_masses_by_direction_mₑ": {"at 11° from [10−1]": "over 50", "at 25° from [101]": "over 50", "along b": "over 50"}, "electron_density_of_states_mass_mₑ": 33, "effective_density_of_conduction_states_at_300_K_per_cm3": 4.8e+21, "conduction_bottom_at": "zone-boundary point k = (0.5, 0, 0)", "distance_to_the_next_conduction_band_eV": 0.0, "hole_mass_mₑ": 2.9, "hole_masses_by_direction_mₑ": {"at 8° from a": 2.3, "along b": 2.4, "at 8° from the normal to the ab plane": 6.5}, "hole_density_of_states_mass_mₑ": 3.0, "effective_density_of_valence_states_at_300_K_per_cm3": 1.3e+20, "valence_top_at": "Γ", "distance_to_the_next_valence_band_eV": 0.0}, "ground_state": {"method": "r²SCAN", "program": "dft", "energy_above_hull_meV_per_atom": 6, "magnetic_order": "none"}, "notes_on_the_results": {"notes": ["Electrons, whose edge lies at the zone-boundary point k = (0.5, 0, 0): 95 mₑ at 11° from [10−1], 290 at 25° from [101] and 350 along b, with a harmonic mean of 180. Their density-of-states mass, with all bands and valleys, is 33.2 mₑ. At the edge's own wavevector, the next band lies 0.03 eV higher. Among the states within 0.1 eV of the edge, that vertical distance falls to zero.", "The remaining notes are on the crystal's structure and ground state.", "The crystal lies 6 meV per atom above another structure of this formula, one built by analogy with a form of Ca₃UO₆, in space group R-3."], "on_the_method": {"known_error": "We have no test on bands as narrow as its electrons', whose masses depend strongly on the functional, and whose real carriers often hop as small polarons."}}, "run_times": {"this_property": ["r²SCAN single point with band energies, 5 runs (20 atoms, 36 k-points): from 16 s (bands at 55 k-points) to 39 s (bands at 320 k-points) on 16 vCPUs, summing to 2.3 min.", "BoltzTraP2, band interpolation and Boltzmann transport (20 atoms, 9 bands, 426 irreducible k-points): 7 s on 4 vCPUs (AMD EPYC).", "Together these used 37 vCPU-minutes."]}}